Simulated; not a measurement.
{"series": "dissociative adsorption, as the site changes (reaction: Ga(CH₃)₃(g) → Ga(CH₃)₂* + CH₃*; crystal: AlN; face: (10-10); cover of the other sites: none)", "what_changes": "the site", "about": "These values are gathered from the members' own records, and the series may have further members that aren't given here. A pair of members is compared in the methods that have both. The methods disagree on it if two put it in opposite orders, each by more than any stated margin, and it's otherwise too close to tell if one is within that margin. Signs are counted likewise. A percentage is null where the mean size is within the margin. Agreement between methods doesn't show that they're right.", "quantities": [{"quantity": "the largest rise on the whole way from the reactants to the products, any desorption included, in eV", "methods_and_checks": ["Plane-wave PAW DFT on slabs in the DFT code, with no zero-point terms. A learned potential proposed the structures, r²SCAN+rVV10 converged them, and any other method is a single point on those. This sort of step missed our check against measurements. Against 3 measured activation energies of hydrides' and HCl's sticking on Si(001) and Ge(001), with zero-point terms added and the lowest of our mechanisms for each, r²SCAN+rVV10 was off by 0.33 eV on average (98% of their mean size), and too low in each. On the same structures the error was 0.26 eV (77%) in HSE06-D3(BJ), 0.21 eV (62%) in rev-vdW-DF2, 0.19 eV (57%) in RPBE. An apparent activation energy of sticking is only a rough measure of the saddle's energy from the gas. RPBE has no dispersion term, so can put a state that dispersion binds, as it does a large adsorbed molecule, far too high. The methods' agreement is therefore also counted without it."], "members": [{"member": "at two bonded surface atoms (bare Al and bare N)", "note": "No saddle was found. In its lowest product a fragment is also bonded to a further atom of the surface, and other members may have missed such a form.", "r²SCAN+rVV10": 0.0}, {"member": "at two top atoms that face each other across a trough (bare Al and bare N)", "note": "Its own record lists a doubt. Its path starts with one bond already parted, for which no saddle was located. Its saddle is very loose, or another motion's.", "r²SCAN+rVV10": 0.06, "HSE06-D3(BJ)": 0.06, "rev-vdW-DF2": 0.05, "RPBE": 0.06, "ωB97M-V": 0.03}]}, {"quantity": "the reaction energy, in eV", "methods_and_checks": ["Plane-wave PAW DFT on slabs in the DFT code, with no zero-point terms. A learned potential proposed the structures, r²SCAN+rVV10 converged them, and any other method is a single point on those. This sort of step missed our check against measurements. Against 3 measured activation energies of hydrides' and HCl's sticking on Si(001) and Ge(001), with zero-point terms added and the lowest of our mechanisms for each, r²SCAN+rVV10 was off by 0.33 eV on average (98% of their mean size), and too low in each. On the same structures the error was 0.26 eV (77%) in HSE06-D3(BJ), 0.21 eV (62%) in rev-vdW-DF2, 0.19 eV (57%) in RPBE. An apparent activation energy of sticking is only a rough measure of the saddle's energy from the gas. RPBE has no dispersion term, so can put a state that dispersion binds, as it does a large adsorbed molecule, far too high. The methods' agreement is therefore also counted without it."], "members": [{"member": "at two bonded surface atoms (bare Al and bare N)", "note": "In its lowest product a fragment is also bonded to a further atom of the surface, and other members may have missed such a form.", "r²SCAN+rVV10": -2.64, "HSE06-D3(BJ)": -2.87, "rev-vdW-DF2": -2.32, "RPBE": -1.22, "ωB97M-V": -2.67}, {"member": "at two top atoms that face each other across a trough (bare Al and bare N)", "note": "Its own record lists a doubt.", "r²SCAN+rVV10": -2.55, "HSE06-D3(BJ)": -2.77, "rev-vdW-DF2": -2.22, "RPBE": -1.16, "ωB97M-V": -2.55}], "agreement": {"margin": 0.03, "all methods but RPBE": {"on_each_member's_sign": {"agree": 2, "disagree": 0}, "on_each_pair's_order": {"agree": 1, "disagree": 0}}, "all methods": {"on_each_member's_sign": {"agree": 2, "disagree": 0}, "on_each_pair's_order": {"agree": 1, "disagree": 0}}, "HSE06-D3(BJ) against r²SCAN+rVV10": {"on_each_member's_sign": {"agree": 2, "disagree": 0}, "on_each_pair's_order": {"agree": 1, "disagree": 0}, "mean_difference": -0.225, "mean_absolute_difference_as_percent_of_the_mean_size": 8.7, "mean_absolute_difference_in_changes_between_members_as_percent_of_their_mean_size": 11.1}, "rev-vdW-DF2 against r²SCAN+rVV10": {"on_each_member's_sign": {"agree": 2, "disagree": 0}, "on_each_pair's_order": {"agree": 1, "disagree": 0}, "mean_difference": 0.325, "mean_absolute_difference_as_percent_of_the_mean_size": 12.5, "mean_absolute_difference_in_changes_between_members_as_percent_of_their_mean_size": 11.1}, "ωB97M-V against r²SCAN+rVV10": {"on_each_member's_sign": {"agree": 2, "disagree": 0}, "on_each_pair's_order": {"agree": 1, "disagree": 0}, "mean_difference": -0.015, "mean_absolute_difference_as_percent_of_the_mean_size": 0.6, "mean_absolute_difference_in_changes_between_members_as_percent_of_their_mean_size": 33.3}, "RPBE against r²SCAN+rVV10": {"on_each_member's_sign": {"agree": 2, "disagree": 0}, "on_each_pair's_order": {"agree": 1, "disagree": 0}, "mean_difference": 1.41, "mean_absolute_difference_as_percent_of_the_mean_size": 54.1, "mean_absolute_difference_in_changes_between_members_as_percent_of_their_mean_size": 33.3}}}]}